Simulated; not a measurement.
{"formula": "SrCaAu10", "space_group": "Pmmm", "property": "Mössbauer parameters", "of": {"nucleus": "197Au"}, "method": {"name": "r²SCAN", "program": "dft", "known_error": "Those of linear gold(I) were 11 to 38% too small, and those of square-planar gold(III) up to 1.9 mm/s off, most of all where the measured one is near zero."}, "notes": ["Spin–orbit coupling is left out, which can move the gradients at and beside Au. In our tests it moved some heavy elements' by next to nothing, and Bi's in Bi₂Se₃ by over half.", "Where the asymmetry is near 1, the signs and Vzz's axis say little."], "values": {"sites": {"Au1": {"isomer_shift_mm_per_s": null, "quadrupole_splitting_mm_per_s": 2.64, "Vzz_1e21_V_per_m2": 23.3, "asymmetry": 0.67, "Vzz_axis": "along b"}, "Au2": {"isomer_shift_mm_per_s": null, "quadrupole_splitting_mm_per_s": -2.7, "Vzz_1e21_V_per_m2": -22.4, "asymmetry": 0.95, "Vzz_axis": "along c"}, "Au3": {"isomer_shift_mm_per_s": null, "quadrupole_splitting_mm_per_s": -2.5, "Vzz_1e21_V_per_m2": -23.5, "asymmetry": 0.09, "Vzz_axis": "along a"}, "Au4": {"isomer_shift_mm_per_s": null, "quadrupole_splitting_mm_per_s": -2.69, "Vzz_1e21_V_per_m2": -25.2, "asymmetry": 0.17, "Vzz_axis": "along a"}, "Au5": {"isomer_shift_mm_per_s": null, "quadrupole_splitting_mm_per_s": 2.68, "Vzz_1e21_V_per_m2": 23.0, "asymmetry": 0.79, "Vzz_axis": "at 60° to its shortest bond (to Au)"}}}, "structure": {"cell": {"a": 4.64, "b": 5.595, "c": 9.698}, "sites": [["Sr", "1a", 0, 0, 0], ["Ca", "1g", 0, 0.5, 0.5], ["Au", "1d", 0.5, 0, 0.5], ["Au", "1f", 0.5, 0.5, 0], ["Au", "2q", 0, 0, 0.3385], ["Au", "2r", 0, 0.5, 0.1743], ["Au", "4v", 0.5, 0.2498, 0.2506]], "relaxed_in": "r²SCAN", "starting_structure": "a calculated one from the Alexandria database"}, "ground_state": {"method": "r²SCAN", "program": "dft", "energy_above_hull_meV_per_atom": 3, "magnetic_order": "none"}, "notes_on_the_results": {"notes": ["The parameters are for atoms at rest. Velocities are for the γ ray of 77.3 keV. The splitting has the sign of eQVzz, for the ground level's tabulated quadrupole moment Q of +547 mb (Stone, IAEA, INDC(NDS)-0833, 2021). A site's number counts its element's sites in the structure's order.", "At Au1 the isomer shift comes out as +0.91 mm/s.", "At Au2 the isomer shift comes out as +1.10 mm/s.", "At Au3 the isomer shift comes out as +1.77 mm/s.", "At Au4 the isomer shift comes out as +2.10 mm/s.", "At Au5 the isomer shift comes out as +0.98 mm/s.", "By Löwdin's projections in the DFT code, Au1's d orbitals hold 9.74 electrons, and dxy + dx²−y² − (dxz + dyz)/2 − dz² is −0.04, with z along the axis of Vzz; Au3's d orbitals hold 9.74 electrons, and dxy + dx²−y² − (dxz + dyz)/2 − dz² is +0.03, with z along the axis of Vzz; Au4's d orbitals hold 9.74 electrons, and dxy + dx²−y² − (dxz + dyz)/2 − dz² is +0.03, with z along the axis of Vzz. These counts move charge from anions to cations, so they compare only between sites with like neighbours, and to about 0.03 electron. A positive imbalance makes Vzz more positive, but uneven p orbitals, which aren't counted, often outweigh it.", "The isomer shift is against a source in Pt, from the density at the nucleus by a straight line that is fitted to the measured shifts of 12 sites. It misses those by nearly a fifth of their range, so the shift isn't given as a value."]}, "run_times": {"this_property": ["r²SCAN single point with electric field gradients (12 atoms, 770 k-points): 2.3 min on 4 vCPUs (Intel Xeon).", "r²SCAN single point with electric field gradients on a coarser k-mesh as a check (12 atoms, 378 k-points): 36 s on 4 vCPUs (Intel Xeon).", "r²SCAN single point (12 atoms, 378 k-points): 17 s on 16 vCPUs (AMD EPYC).", "Together these used 16 vCPU-minutes."]}}